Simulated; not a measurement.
{"reaction": "La(acnac)3 → La(acnac)2 + acnac", "what": "Loss of acnac from tris(4-methylamino-3-penten-2-onato)lanthanum as a radical, in the gas", "ligands": {"acnac": "4-methylamino-3-penten-2-onato"}, "about": "Each species is calculated as one uncharged molecule in vacuum, in its lowest form found, whatever its form in a real solid, liquid or vapour. Molecules are chosen to fill series, and some have never been made.", "series": ["Loss of acnac from M(acnac)3 as a radical, in the gas", "Loss of X from LaX3 as a radical, in the gas"], "method": {"program": "The DFT code, in Gaussian basis sets, with all electrons and scalar relativity (X2C).", "structures": "Shapes, conformers and spins were searched with the learned potential OrbMol-v2. The lowest few of each spin were then relaxed in PBE0-D3(BJ), which also gave the harmonic vibrations. That used x2c-TZVPPall on C and H, and the energies' basis on other atoms.", "energies": "Single points on those structures, each with a search for lower electronic states, in x2c-TZVPPall (quadruple zeta from K on) with added diffuse functions, and with no counterpoise correction. Open shells are unrestricted, and so is a singlet where that lowers it. Each species has the spin that is lowest in ωB97M-V, which is the main method. ωB97M(2) is a double hybrid. Its second-order term can fail badly for a partly filled d shell, above all in the first row.", "thermal_terms": "An ideal gas at 1 bar, of rigid rotors with PBE0-D3(BJ)'s unscaled harmonic vibrations. The entropy of modes under about 100 cm⁻¹ is damped by Grimme's formula. Only one conformer counts, so entropies and free energies of floppy molecules are rough. All the methods share these terms, and the spin–orbit shift.", "charges_and_bond_orders": "Intrinsic charges and spin populations come from the DFT code's own form of intrinsic atomic orbitals, and bond orders are Wiberg–Mayer indices in similar orbitals.", "spin_orbit_coupling": "Its shift is that of self-consistent two-component PBE0, in a triple-zeta basis with spin–orbit core potentials on heavy atoms. A light degenerate radical has its first-order lowering instead, and a free F, Cl or Br atom has its hydride's shift plus that lowering (an atom's from the DFT code's built-in PBE atom)."}, "check_against_measurements": "This reaction counts as unchecked, as the check had too few cases like it. On 30 measured transition metals' bond enthalpies (nearly all to F, Cl or methyl, and none of them to Zr or Hf), ωB97M-V is off by a mean of 18 kJ/mol (4.8%), and passes the marks that were set beforehand.", "check_of_the_search": "Of 139 random reactions that were searched again, with 2.5 times the effort and other random starts, 0 of 263 species and 2 of 32 saddles came out over 4 kJ/mol lower. The largest fall in a barrier was 41 kJ/mol (13%). The reaction enthalpies moved by a mean of 0.1 kJ/mol (0.04%). That leaves out 1 whose repeat hadn't ended.", "doubts": ["Some of these results are doubtful; see the notes after them."], "products_less_reactants": {"enthalpy_at_298_K_kJ_per_mol": {"ωB97M-V": 494.7, "PBE0-D3(BJ)": 441.5, "r²SCAN-D4": 422.3, "ωB97M(2)": 489.8}, "agreement": "The 4 values agree on its sign. They span 72 kJ/mol, or 15% of ωB97M-V's.", "its_parts_kJ_per_mol": {"ωB97M-V electronic energy": 511.7, "spin–orbit shift": -0.4, "PBE0-D3(BJ) zero-point energy": -16.5, "heating to 298 K": -0.2}, "PBE0-D3(BJ)_entropy_at_298_K_J_per_mol_K": 208, "ωB97M-V_Gibbs_energy_at_1_bar_kJ_per_mol": {"298 K": 433, "500 K": 388, "700 K": 344}, "D3(BJ)_dispersion's_part_of_PBE0's_value_kJ_per_mol": 21.5}, "the_broken_bond_in_PBE0-D3(BJ)": {"ligand": "acnac", "binds": "by 2 of its 2 possible donor atoms", "distances_Å": {"La–N": 2.594, "La–O": 2.344}, "sum_of_those_bonds'_orders": 0.92, "ligand's_intrinsic_charge_e": -0.44, "ligand's_Bader_charge_e": -0.76, "electronic_energy_to_part_the_unrelaxed_fragments_kJ_per_mol": 548, "their_relaxation_afterwards_kJ_per_mol": {"the rest": -34, "the ligand": -55}}, "ceilings_on_the_rate": {"method": "A rough ceiling, as no path was searched: the equilibrium constant, times the rate at which the two products would rejoin if every collision of hard spheres 5 Å across did so, and at most kT/h. A barrier to rejoining, a change of spin or the need to line up makes the real rate lower, perhaps by powers of ten. It's the forward rate alone, in the high-pressure limit, so a small molecule at a reactor's pressure can be far slower, and a surface far faster. The rates aren't checked against measurements, and an error of 10 kJ/mol changes one 8-fold at 300 °C. The methods share their entropies, whose error can be tenfold too, and isn't in the spread.", "200 °C": {"log10_of_the_rate_per_s": {"ωB97M-V": -33.9, "PBE0-D3(BJ)": -28.0, "r²SCAN-D4": -25.9, "ωB97M(2)": -33.3}, "spread_across_methods_in_powers_of_ten": 8.0, "in_ωB97M-V": {"set_by": "the products' parting", "ΔH_kJ_per_mol": 493, "log10_of_the_prefactor_of_exp(−ΔH/RT)_per_s": 20.6}}, "300 °C": {"log10_of_the_rate_per_s": {"ωB97M-V": -24.3, "PBE0-D3(BJ)": -19.5, "r²SCAN-D4": -17.7, "ωB97M(2)": -23.9}, "spread_across_methods_in_powers_of_ten": 6.6, "in_ωB97M-V": {"set_by": "the products' parting", "ΔH_kJ_per_mol": 492, "log10_of_the_prefactor_of_exp(−ΔH/RT)_per_s": 20.6}}, "400 °C": {"log10_of_the_rate_per_s": {"ωB97M-V": -17.6, "PBE0-D3(BJ)": -13.5, "r²SCAN-D4": -12.0, "ωB97M(2)": -17.2}, "spread_across_methods_in_powers_of_ten": 5.6, "in_ωB97M-V": {"set_by": "the products' parting", "ΔH_kJ_per_mol": 491, "log10_of_the_prefactor_of_exp(−ΔH/RT)_per_s": 20.5}}}, "species": [{"species": "La(acnac)3", "name": "tris(4-methylamino-3-penten-2-onato)lanthanum", "formula": "C18H30LaN3O3", "spin": "singlet", "starts_relaxed": {"by the learned potential": 32, "by DFT, until clearly higher": 3}, "in_PBE0-D3(BJ)": {"bonds_to_the_centre": [{"ligand": "acnac", "count": 1, "binds": "by 2 of its 2 possible donor atoms", "distances_Å": {"La–N": 2.594, "La–O": 2.344}, "sum_of_those_bonds'_orders": 0.92, "ligand's_intrinsic_charge_e": -0.44}, {"ligand": "acnac", "count": 1, "binds": "by 2 of its 2 possible donor atoms", "distances_Å": {"La–N": 2.556, "La–O": 2.355}, "sum_of_those_bonds'_orders": 0.94, "ligand's_intrinsic_charge_e": -0.41}, {"ligand": "acnac", "count": 1, "binds": "by 2 of its 2 possible donor atoms", "distances_Å": {"La–N": 2.577, "La–O": 2.344}, "sum_of_those_bonds'_orders": 0.94, "ligand's_intrinsic_charge_e": -0.43}], "angles_degrees": {"N–La–N": [89, 129, 135], "N–La–O": [71, 89, 91, 127, 136], "O–La–O": [90, 129, 135]}, "centre's_charge_e": {"intrinsic": 1.29, "Bader": 2.25}, "dipole_moment_D": 1.42, "highest_filled_level_eV": -5.64, "orbital_gap_eV": 4.84, "zero_point_energy_kJ_per_mol": 1201.0, "entropy_at_298_K_J_per_mol_K": 839, "strongest_harmonic_infrared_bands_[cm⁻¹,km/mol]": [[1459, 342], [1476, 193], [1526, 234], [1579, 1511], [1648, 1149]], "atoms_Å": "La 0.000 0.000 0.000; C -1.311 -4.675 -0.911; C -0.795 -3.442 -0.222; N -0.488 -2.378 -0.916; C -0.563 -2.470 -2.361; C -0.644 -3.545 1.189; C 0.048 -2.678 2.013; C 0.239 -3.027 3.460; O 0.578 -1.578 1.634; H -1.619 -5.430 -0.192; H -2.157 -4.439 -1.561; H -0.535 -5.108 -1.549; H 0.027 -3.305 -2.756; H -0.166 -1.556 -2.802; H -1.590 -2.596 -2.722; H -1.014 -4.453 1.644; H -0.175 -2.228 4.080; H 1.309 -3.078 3.677; H -0.228 -3.972 3.731; C 4.333 2.393 -0.040; C 3.081 1.728 -0.542; N 2.238 1.198 0.299; C 2.538 1.270 1.715; C 2.902 1.728 -1.954; C 1.843 1.188 -2.652; C 1.816 1.279 -4.150; O 0.843 0.594 -2.117; H 4.928 2.792 -0.859; H 4.946 1.685 0.523; H 4.088 3.209 0.644; H 3.485 0.780 1.967; H 2.586 2.303 2.077; H 1.755 0.767 2.285; H 3.678 2.203 -2.537; H 1.768 0.272 -4.572; H 2.684 1.796 -4.555; H 0.908 1.801 -4.463; C -4.733 1.325 -0.587; C -3.361 1.182 0.014; N -2.373 0.715 -0.703; C -2.631 0.407 -2.095; C -3.234 1.604 1.365; C -2.061 1.720 2.087; C -2.099 2.291 3.475; O -0.907 1.388 1.657; H -5.461 1.632 0.160; H -5.063 0.387 -1.037; H -4.725 2.074 -1.384; H -3.276 -0.472 -2.216; H -3.101 1.237 -2.633; H -1.688 0.197 -2.602; H -4.141 1.934 1.852; H -1.463 3.178 3.514; H -3.106 2.555 3.794; H -1.677 1.564 4.173"}}, {"species": "La(acnac)2", "name": "bis(4-methylamino-3-penten-2-onato)lanthanum", "formula": "C12H20LaN2O2", "spin": "doublet", "⟨S²⟩_in_ωB97M-V": 0.767, "starts_relaxed": {"by the learned potential": 32, "by DFT, until clearly higher": 3}, "in_PBE0-D3(BJ)": {"bonds_to_the_centre": [{"ligand": "acnac", "count": 2, "binds": "by 2 of its 2 possible donor atoms", "distances_Å": {"La–N": 2.377, "La–O": 2.303}, "sum_of_those_bonds'_orders": 1.3, "ligand's_intrinsic_charge_e": -0.54}], "angles_degrees": {"N–La–N": [89], "N–La–O": [76, 114, 115], "O–La–O": [166]}, "centre's_charge_e": {"intrinsic": 1.07, "Bader": 1.96}, "centre's_intrinsic_spin_population": 0.43, "dipole_moment_D": 0.22, "highest_filled_level_eV": -2.74, "orbital_gap_eV": 1.65, "zero_point_energy_kJ_per_mol": 793.4, "entropy_at_298_K_J_per_mol_K": 643, "strongest_harmonic_infrared_bands_[cm⁻¹,km/mol]": [[838, 574], [1284, 763], [1362, 1066], [1572, 435], [3035, 393]], "atoms_Å": "La 0.000 0.000 0.000; C -3.803 2.859 0.459; C -2.730 2.045 -0.204; N -1.934 1.276 0.532; C -2.072 1.300 1.972; C -2.636 2.132 -1.615; C -1.719 1.521 -2.451; C -1.800 1.718 -3.933; O -0.743 0.774 -2.038; H -3.381 3.572 1.172; H -4.493 2.223 1.023; H -4.379 3.417 -0.275; H -1.908 2.298 2.397; H -1.323 0.641 2.428; H -3.052 0.948 2.314; H -3.379 2.753 -2.098; H -1.908 0.749 -4.429; H -2.633 2.358 -4.223; H -0.868 2.158 -4.298; C 2.568 2.702 2.995; C 1.948 1.475 2.391; N 1.301 1.563 1.232; C 1.143 2.862 0.616; C 2.108 0.259 3.098; C 1.606 -0.989 2.779; C 1.909 -2.171 3.647; O 0.848 -1.229 1.754; H 3.296 3.154 2.315; H 1.816 3.469 3.204; H 3.075 2.464 3.927; H 0.600 3.571 1.253; H 0.561 2.765 -0.309; H 2.098 3.323 0.340; H 2.702 0.314 4.000; H 2.543 -1.913 4.494; H 2.406 -2.946 3.056; H 0.977 -2.606 4.017"}}, {"species": "acnac", "name": "the neutral radical of the 4-methylamino-3-penten-2-onato ligand", "formula": "C6H10NO", "smiles": "C[N]C(C)=CC(C)=O", "spin": "doublet", "⟨S²⟩_in_ωB97M-V": 0.788}], "notes_on_the_results": {"doubts": ["Without the double hybrid the functionals' values of the reaction energy still span 72 kJ/mol, and no CCSD(T) decides between them."]}, "run_times": ["search over shapes, conformers and spins, with the learned potential OrbMol-v2, 3 runs (18 to 55 atoms): 53 to 745 s each on 4 vCPUs (AMD EPYC, Intel Xeon).", "PBE0-D3(BJ) relaxations and vibrations, in the DFT code (55 atoms): 1,664 s on 32 vCPUs (AMD EPYC).", "single points in four functionals, with PBE0's charges and bond orders, in the DFT code (55 atoms): 508 s on 32 vCPUs (AMD EPYC).", "PBE0-D3(BJ) relaxations and vibrations, in the DFT code (37 atoms): 6,313 s on 16 vCPUs (AMD EPYC).", "single points in four functionals, with PBE0's charges and bond orders, in the DFT code (37 atoms): 1,056 s on 16 vCPUs (AMD EPYC).", "PBE0-D3(BJ) relaxations and vibrations, in the DFT code (18 atoms): 93 s on 8 vCPUs (AMD EPYC).", "single points in four functionals, with PBE0's charges and bond orders, in the DFT code (18 atoms): 47 s on 8 vCPUs (AMD EPYC).", "PBE0 single points without and with spin–orbit coupling, in the DFT code (55 atoms): 151 s on 32 vCPUs (Intel Xeon).", "PBE0 single points without and with spin–orbit coupling, in the DFT code (37 atoms): 570 s on 16 vCPUs (Intel Xeon).", "PBE0 single points without and with spin–orbit coupling, in the DFT code (18 atoms): 147 s on 4 vCPUs (AMD EPYC).", "PBE0-D3(BJ) single points of the two unrelaxed fragments, in the DFT code (37 atoms): 148 s on 16 vCPUs (Intel Xeon)."]}